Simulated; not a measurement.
{"formula": "LaAuZnIn", "space_group": "F-43m", "property": "relaxed structure and formation energy", "method": {"name": "r²SCAN", "program": "dft", "known_error": "On alloys and other crystals with few anions or none in our tests, it missed measured formation enthalpies by 0.05 eV per atom and volumes by 1.5% on average. Its competing phases and elements may have used any of our builds. Put on one zero, their energies agreed within 0.13 meV per atom in nine of ten, but about one magnetic run in fifty ended in another state."}, "notes": ["A learned potential took the relaxation's first steps, and DFT finished it. No distortion of lower symmetry was looked for, except any that an order of spins or orbitals brings, so the crystal may be unstable against one.", "The values with spin–orbit coupling rest on a further run, with no atom moved. All the others leave it out.", "The hull is built from a list of measured and predicted phases of these elements, in the same method. Most of those were relaxed by a learned potential and then loosely by DFT, which in a few left the potential's cell as it was.", "In our tests the cohesive energies of 22 transition metals missed by 0.4 eV per atom on average, and a compound carries its elements' errors in proportion.", "The states at the Fermi level are averaged over about 0.1 eV.", "The formation energy is relative to double hcp La, fcc Au, hcp Zn and tetragonal In.", "Our list of phases has no other structure of this formula, so none was compared."], "structure": {"cell": {"a": 7.13}, "sites": [["La", "4a", 0, 0, 0], ["Au", "4c", 0.25, 0.25, 0.25], ["Zn", "4d", 0.75, 0.75, 0.75], ["In", "4b", 0.5, 0.5, 0.5]], "relaxed_in": "r²SCAN", "before_relaxation": {"source": "a calculated one from the Alexandria database", "space_group": "F-43m", "cell": {"a": 7.176}, "sites": [["La", "4a", 0, 0, 0], ["Au", "4c", 0.25, 0.25, 0.25], ["Zn", "4d", 0.75, 0.75, 0.75], ["In", "4b", 0.5, 0.5, 0.5]]}}, "values": {"formation_energy_eV_per_atom": -0.599, "energy_above_hull_meV_per_atom": 88, "cohesive_energy_eV_per_atom": 3.4, "band_gap_eV": 0.0, "states_at_fermi_level_per_eV_per_atom": 0.42, "unenhanced_sommerfeld_coefficient_mJ_per_K2_per_mol_of_atoms": 1.0, "density_g_per_cm3": 9.46, "volume_Å3_per_atom": 22.66, "magnetic_order": "none", "formation_energy_with_spin_orbit_eV_per_atom": -0.603, "band_gap_with_spin_orbit_eV": 0.0, "states_at_fermi_level_with_spin_orbit_per_eV_per_atom": 0.41, "dimensions_of_bonding": 3, "is_polar": false, "nearest_neighbours_Å": {"Au–In": 3.09, "La–Au": 3.09, "La–Zn": 3.09}, "neighbours": {"La": "4 Au at 3.09 Å, 4 Zn at 3.09 Å and 6 In at 3.57 Å", "Au": "4 La at 3.09 Å and 4 In at 3.09 Å", "Zn": "4 La at 3.09 Å and 4 In at 3.09 Å", "In": "4 Au at 3.09 Å, 4 Zn at 3.09 Å and 6 La at 3.57 Å"}, "shortest_distances_of_other_pairs_Å": {"Au–Zn": 3.57}, "lowest_mixture_of_other_formulas": [{"formula": "LaAuIn", "space_group": "P-62m", "share_of_atoms": 0.614, "formation_energy_eV_per_atom": -0.866, "structure_is_from": "the Materials Project"}, {"formula": "LaAu2Zn9", "space_group": "I4_1/amd", "share_of_atoms": 0.273, "formation_energy_eV_per_atom": -0.356, "structure_is_from": "Alexandria"}, {"formula": "LaZn2In2", "space_group": "I4/mmm", "share_of_atoms": 0.114, "formation_energy_eV_per_atom": -0.514, "structure_is_by_analogy": true}], "energy_above_that_mixture_meV_per_atom": 88}, "notes_on_the_results": {"notes": ["No lower state came from starting with parallel spins."]}, "run_times": {"relaxation_and_ground_state": ["The learned potential PET-MAD, first guess at the structure, which DFT may not use (4 atoms): 12 s on 4 vCPUs (AMD EPYC).", "r²SCAN single point, 4 runs (4 atoms): from 4 s (5×5×5 k-mesh, spin-polarised) to 7 s (7×7×7 k-mesh, spin-polarised, light settings) on 4 vCPUs (AMD EPYC), summing to 20 s.", "r²SCAN relaxation, 2 runs (4 atoms): 10 s (432 k-points, 4 steps) and 10 s (13×13×13 k-mesh, 2 steps) on 4 vCPUs (AMD EPYC).", "r²SCAN single point with band energies (4 atoms, 8×8×8 k-mesh, bands at 96 k-points): 7 s on 4 vCPUs (AMD EPYC).", "r²SCAN single point with density of states (4 atoms, 12×12×12 k-mesh): 11 s on 4 vCPUs (AMD EPYC).", "r²SCAN+SOC single point with density of states (4 atoms, 12×12×12 k-mesh): 13 s on 16 vCPUs (AMD EPYC).", "Together these used 8.1 vCPU-minutes."]}}